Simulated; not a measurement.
{"formula": "YRhSn", "space_group": "Pnma", "property": "plasma frequency and Fermi velocity", "method": {"name": "r²SCAN", "program": "The DFT code and BoltzTraP2 26.3.1", "known_error": "In our tests on 28 metals, its plasma frequencies missed the measured ones by 13% in the median and were mostly too high, most of all in the magnets Fe and FeSn, at 1.7 and 2.6 times the measured."}, "notes": ["BoltzTraP2 interpolated the bands from 959 irreducible k-points. The sums over the Fermi surface are at 300 K, without spin–orbit coupling. The plasma frequency is Drude's, unscreened. All electrons are taken to have one mean free path λ, which isn't calculated. Correlations that make electrons heavier are left out."], "values": {"plasma_frequency_eV": 3.78, "rms_fermi_velocity_1e5_m_per_s": 4.74, "resistivity_times_mean_free_path_1e-16_ohm_m2": 17.5, "lowest_plasma_frequency_eV": 2.73, "highest_plasma_frequency_eV": 4.3, "resistivity_times_mean_free_path_along_best_axis_1e-16_ohm_m2": 13.6, "resistivity_times_mean_free_path_along_worst_axis_1e-16_ohm_m2": 32.8}, "structure": {"cell": {"a": 7.011, "b": 4.577, "c": 7.914}, "sites": [["Y", "4c", 0.0227, 0.25, 0.1896], ["Rh", "4c", 0.2723, 0.25, 0.9001], ["Sn", "4c", 0.1668, 0.25, 0.5747]], "relaxed_in": "r²SCAN", "starting_structure": "a calculated one from the Alexandria database"}, "ground_state": {"method": "r²SCAN", "program": "dft", "energy_above_hull_meV_per_atom": 0, "magnetic_order": "none"}, "notes_on_the_results": {"notes": ["The plasma frequency is 4.30 eV along a, 4.12 along b and 2.73 along c, with a root mean square of 3.78. On their own k-mesh, these sums have 0.52 states per eV and atom at the Fermi level.", "The resistivity times λ is 13.6 × 10⁻¹⁶ Ω m² along a, 14.8 along b and 32.8 along c, with a harmonic mean of 17.5."]}, "run_times": {"this_property": ["r²SCAN single point with band energies, 7 runs (12 atoms, 168 k-points): from 9 s (bands at 60 k-points) to 56 s (bands at 959 k-points) on 16 vCPUs, summing to 2.6 min.", "BoltzTraP2, band interpolation and Boltzmann transport, 4 runs (12 atoms, 8 bands): from 4 s (60 irreducible k-points) to 10 s (959 irreducible k-points) on 4 vCPUs (AMD EPYC), summing to 23 s.", "Together these used 43 vCPU-minutes."]}}